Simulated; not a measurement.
{"formula": "Ag3PdSc3O8", "space_group": "C2/m", "property": "dielectric response", "method": {"name": "r²SCAN perturbation theory, at 0 K", "program": "dft", "known_error": "In our tests against measurements, in r²SCAN, electronic permittivities over 5, in transition metals' compounds, were typically 16% too high (12 crystals), and static ones under 20 in those compounds were 13% off (10, mostly measured at room temperature)."}, "notes": ["In our tests on crystals that have gaps under 1.5 eV and no Pb or Bi, the electronic permittivity was up to 40% off.", "The indices and the reflectance, at normal incidence, hold well below the gap and above the vibrations, and the polarisability is by Clausius and Mossotti's relation. A single permittivity is a mean over directions, and the single index and the reflectance follow from the mean electronic permittivity. The principal indices are listed lowest first, and the birefringence is their spread.", "Tensors have x along a and y in the plane of a and b, and a Born tensor is that of the atom at its site's listed position, with a row for each direction of the field. An element's sites are numbered in the structure's order.", "The listed frequencies are harmonic, at Γ and transverse, with each degenerate set given once. Stability away from Γ wasn't calculated.", "The remaining notes are on the crystal's structure and ground state.", "r²SCAN puts Cu's and Ag's filled d levels too high, so such a compound's gap is typically 0.8 to 1.5 eV too narrow, and can close."], "caution": "Some of these results are doubtful; see the notes after them.", "values": {"static_permittivity": 12.2, "electronic_permittivity": 5.52, "ionic_permittivity": 6.7, "refractive_index": 2.35, "principal_refractive_indices": [2.234, 2.393, 2.415], "birefringence": 0.181, "reflectance_below_the_gap": 0.162, "electronic_polarisability_Å3_per_formula_unit": 30.6, "static_permittivity_tensor": [[15.5, 0, 0.34], [0, 13.9, 0], [0.34, 0, 7.24]], "electronic_permittivity_tensor": [[5.65, 0, 0.23], [0, 5.83, 0], [0.23, 0, 5.07]], "born_charges_e": [{"site": "Ag1", "mean": 0.98, "tensor": [[0.66, 0, -0.1], [0, 0.52, 0], [-0.14, 0, 1.76]]}, {"site": "Ag2", "mean": 0.98, "tensor": [[0.62, 0.03, 0.07], [0.05, 0.6, -0.21], [0.03, -0.19, 1.7]]}, {"site": "Pd", "mean": 2.62, "tensor": [[3.41, 0, 0.13], [0, 3.42, 0], [0.8, 0, 1.03]]}, {"site": "Sc1", "mean": 3.97, "tensor": [[3.85, 0, -0.67], [0, 5.41, 0], [-0.64, 0, 2.64]]}, {"site": "Sc2", "mean": 3.89, "tensor": [[5.11, -1.14, 0.65], [-0.81, 4.34, 0.53], [0.08, 0.87, 2.21]]}, {"site": "O1", "mean": -2.4, "tensor": [[-2.62, 0, -0.01], [0, -2.33, 0], [0.17, 0, -2.25]]}, {"site": "O2", "mean": -2.21, "tensor": [[-3.36, 0, -0.2], [0, -2.21, 0], [0, 0, -1.06]]}, {"site": "O3", "mean": -2.02, "tensor": [[-1.86, 0.35, -0.09], [0.37, -2.54, 0.04], [-0.15, 0.26, -1.66]]}], "infrared_active_frequencies_cm-1": [55, 57, 59, 71, 73, 78, 123, 126, 132, 167, 176, 195, 210, 217, 252, 330, 353, 360, 375, 392, 408, 415, 424, 449, 458, 469, 499, 547, 585, 592], "permittivity_that_each_adds": [0.07, 0.02, 0.04, 0.01, 0.17, 0.01, 0.1, 0.01, 0.18, 0.01, 0.05, 0.46, 0.19, 0.1, 0.02, 0.3, 0.41, 1.32, 1.16, 0.6, 0.21, 0.3, 0.0, 0.07, 0.36, 0.07, 0.02, 0.25, 0.0, 0.17], "other_optical_frequencies_cm-1": [374, 374, 387, 390, 442, 453, 480, 491, 538, 544, 571, 608], "highest_polar_longitudinal_frequency_cm-1": 644}, "structure": {"cell": {"a": 10.95, "b": 6.285, "c": 7.523, "beta": 124.53}, "sites": [["Ag", "2a", 0, 0, 0], ["Ag", "4e", 0.25, 0.25, 0], ["Pd", "2d", 0, 0.5, 0.5], ["Sc", "2c", 0, 0, 0.5], ["Sc", "4f", 0.25, 0.25, 0.5], ["O", "4i", 0.0998, 0, 0.3344], ["O", "4i", 0.4004, 0, 0.6601], ["O", "8j", 0.1451, 0.2582, 0.6685]], "relaxed_in": "r²SCAN", "starting_structure": "a calculated one from the Alexandria database"}, "ground_state": {"method": "r²SCAN", "program": "dft", "energy_above_hull_meV_per_atom": 70, "magnetic_order": "none"}, "notes_on_the_results": {"notes": ["The k-mesh may be coarse for the vibrations. It wasn't refined further, since a small error in their forces would change the static permittivity by under 4%.", "The least direct gap is only 1.38 eV in r²SCAN, whose gaps are usually too narrow, so the electronic permittivity and the figures that grow with it may be too large. In our tests r²SCAN's ε∞ was 7% above measurement in GaAs, but 29% in Cu₂O, whose band edge has d states.", "Of the 6.70 that the ions add to the mean permittivity, 1.32 comes from the vibration at 360 cm⁻¹ (kinetic energy 70% O and 24% Sc), 1.16 from that at 375 cm⁻¹ (73% O and 25% Sc) and 0.60 from that at 392 cm⁻¹ (77% O and 22% Sc). The lowest vibration that adds 0.1 or more is at 73 cm⁻¹ (61% Ag, 14% Sc, 13% Pd and 12% O), and adds 0.17. The polar vibrations' mean frequency, weighted by what each adds and taken over inverse squares, is 233 cm⁻¹. That leaves out those under 59 cm⁻¹, which together add only 0.09.", "The lowest optical vibration's kinetic energy is 99% Ag, and the highest one's 100% O.", "The structure's symmetry forbids piezoelectricity."]}, "run_times": {"this_property": ["r²SCAN DFPT Γ-point phonons, permittivity and Born charges with their ground state (15 atoms, 100 k-points, further k-points of its own for the field's response): 2.0 min on 16 vCPUs (Intel Xeon)."]}}